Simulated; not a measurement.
{"formula": "TlTcH2Cl8", "space_group": "C2/m", "property": "altermagnetism and spin splitting", "method": {"name": "r²SCAN+rVV10", "program": "dft", "known_error": "Its classing of a given order agreed with a second analysis for all 137 antiferromagnets in our tests, so it is as sure as the calculated order and structure."}, "notes": ["In the calculated order, spins are opposed in all of the Tc–Tc pairs at 6.20 Å and in none at 7.27 Å. The real crystal's pattern can be another.", "The values leave out spin–orbit coupling.", "The remaining notes are on the crystal's structure and ground state.", "Without a U, the gap in r²SCAN+rVV10 of a compound with moments on an open d shell can be several times too narrow.", "r²SCAN+rVV10 can choose the wrong magnetic order, or give one to a crystal that really has none."], "structure": {"cell": {"a": 10.042, "b": 7.267, "c": 7.726, "beta": 94.74}, "sites": [["Tl", "2a", 0, 0, 0], ["Tc", "2c", 0, 0, 0.5], ["H", "4i", 0.2739, 0, 0.7918], ["Cl", "4i", 0.2339, 0, 0.5254], ["Cl", "4i", 0.2968, 0, 0.9643], ["Cl", "8j", -0.0007, 0.2283, 0.2849]], "relaxed_in": "r²SCAN+rVV10", "starting_structure": "a calculated one from the Alexandria database"}, "values": {"is_altermagnet": false, "largest_spin_moment_within_a_sphere_μB": 1.78}, "ground_state": {"method": "r²SCAN+rVV10", "program": "dft", "energy_above_hull_meV_per_atom": 35, "magnetic_order": "antiferromagnetic"}, "notes_on_the_results": {"notes": ["It isn't an altermagnet, since a translation takes one spin's atoms to the other's, which makes the two spins' bands the same at every k-point. None of the orders that were searched is one."]}}